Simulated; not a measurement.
{"formula": "Ca2CoTiO6", "space_group": "P2_1/c", "property": "magnetic ground state among collinear orders", "method": {"name": "r²SCAN+U (U = 2.3 eV on Co and 1.4 eV on Ti)", "program": "dft", "known_error": "On oxides and halides with a U in our tests, it told rightly whether a magnet has a net moment or is an antiferromagnet in 158 of 184, missed measured ordered moments by 0.3 μB on average, and gave an order to 10 of 11 that really have none. Its competing phases and elements may have used one too. Put on one zero, their energies agreed within 0.13 meV per atom in nine of ten, but about one magnetic run in fifty ended in another state."}, "notes": ["The moments are spins alone, and a site's is that within a sphere whose radius is about 0.4 of its atom's shortest bond.", "In our tests on oxides, the gap in r²SCAN with a U missed measured ones by 0.5 eV on average, and was about as often too wide as too narrow."], "caution": "Some of these results are doubtful; see the notes after them.", "values": {"magnetic_order": "antiferromagnetic", "kind_of_order_is_decided_in_this_method": true, "net_moment_μB_per_formula_unit": 0.0, "site_moments_μB": {"Co": [0.96, -0.96]}, "list_of_orders": [{"order": "the ground state's order (spins opposed in 3/5 of the Co–Co pairs at 5.30 Å, none at 5.32 Å and all at 7.49 Å)", "energy_meV_per_magnetic_atom": -1.4}, {"order": "spins opposed in 2/5 of the Co–Co pairs at 5.30 Å, all at 5.32 Å and all at 7.49 Å", "energy_meV_per_magnetic_atom": -1.3}, {"order": "spins opposed in 2/5 of the Co–Co pairs at 5.30 Å, all at 5.32 Å and none at 7.49 Å", "energy_meV_per_magnetic_atom": -0.9}, {"order": "spins opposed in 3/5 of the Co–Co pairs at 5.30 Å, all at 5.32 Å and all at 7.49 Å", "energy_meV_per_magnetic_atom": -0.9}, {"order": "parallel spins", "energy_meV_per_magnetic_atom": 0}]}, "structure": {"cell": {"a": 5.293, "b": 5.324, "c": 9.16, "beta": 125.18}, "sites": [["Ca", "4e", 0.2424, 0.036, 0.7494], ["Co", "2a", 0, 0, 0], ["Ti", "2d", 0.5, 0, 0.5], ["O", "4e", 0.1721, 0.2181, 0.4645], ["O", "4e", 0.2468, 0.7096, 0.4644], ["O", "4e", 0.3132, 0.0124, 0.2449]], "relaxed_in": "r²SCAN+U (U = 2.3 eV on Co and 1.4 eV on Ti)", "starting_structure": "a calculated one from the Alexandria database"}, "ground_state": {"method": "r²SCAN+U", "program": "dft", "energy_above_hull_meV_per_atom": 53}, "notes_on_the_results": {"notes": ["By their coarse meshes of k-points, the list's energies can be several meV off.", "Spins are opposed in 3/5 of the Co–Co pairs at 5.30 Å and in none at 5.32 Å. The spins form alternating (1 0 −2) layers, 4.3 Å apart.", "This is the lowest state found from 16 collinear starts. The list's distances and energies, per Co, are from rougher runs with fewer k-points, on the structure relaxed from parallel spins. With the full k-points, and relaxed only where that promised a gain, this state lies 1.3 meV per Co below parallel spins. Relaxing this order promised next to no gain, so its structure is the one to which the parallel start relaxed. The list leaves out further states, from −0.7 up.", "The electrons with a U may settle in several states, and this is the lowest that a search found in this cell. A run that starts from free atoms' orbitals, with high parallel spins, ends instead in a metal with moments of 3.2 μB. That lies 98 meV per atom above the lowest state that a search of the orbitals finds, with both on a starting guess that a learned potential had relaxed and DFT hadn't."]}}